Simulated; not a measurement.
{"formula": "SrRu4Bi12", "space_group": "Im-3", "property": "optical response and colour of a metal", "method": {"name": "r²SCAN+rVV10", "program": "dft", "known_error": "In our tests on 21 metals, its reflectance near 633 nm missed the measured one by 4 percentage points in the median, but by 19 to 28 in copper, TiN and AuAl₂, and in an earlier test by 38 in VN."}, "notes": ["The spectrum is that of independent particles, without local fields or spin–orbit coupling. The free electrons' damping isn't calculated, but taken as 0.1 eV. The transitions between bands are smeared by 0.1 eV, and their lifetimes, which would smooth peaks and dips, are left out.", "A reflectance is a flat surface's at normal incidence, and the colour is that of its mirror reflection in daylight. They and ε are means over polarisations. The film is free-standing and has that mean ε, and the sunlight is AM1.5G. The sphere is far smaller than the wavelength, and a value for a range is a mean over photon energy. The dip is the lowest clear local minimum from 390 to 750 nm, and its place is only rough.", "The lowest plasmon is taken as the first energy at which ε₁ rises through zero with an ε₂ under 2, or under 5 if that zero is sharp. The strongest peak of energy loss can lie far higher. Over 8 eV ε₁ often grazes zero, so the plasmon can be many eV wide, and another zero could have counted. Its energy hasn't been tested against measurement."], "caution": "The crystal's structure or ground state is in some doubt; see the notes after the results.", "values": {"unscreened_plasma_energy_of_free_electrons_eV": 2.13, "lowest_plasmon_eV": 14.92, "interband_onset_eV": null, "reflectance_percent": {"450 nm": 56, "550 nm": 60, "633 nm": 59, "650 nm": 59}, "permittivity_at_633_nm": {"ε1": 11, "ε2": 35}, "dip_in_reflectance": {"wavelength_nm": 460, "reflectance_percent": 56}, "interband_ε2": {"0.5 eV": 24, "0.75 eV": 14, "1 eV": 19, "1.25 eV": 20, "1.5 eV": 32, "2 eV": 35, "3 eV": 21, "5 eV": 7.3}, "colour_CIELAB": {"L*": 82, "a*": -1, "b*": 3, "C*": 3}, "sunlight_absorbed_by_an_opaque_piece_percent": 44, "daylight_through_a_10_nm_film_percent": 13, "absorption_of_a_small_sphere_in_water_um2_per_um3": {"400 to 700 nm": 9.7, "700 to 1350 nm": 2.6}, "mean_interband_ε2_from_800_to_2500_nm": 20}, "structure": {"cell": {"a": 9.692}, "sites": [["Sr", "2a", 0, 0, 0], ["Ru", "8c", 0.25, 0.25, 0.25], ["Bi", "24g", 0, 0.161, 0.3378]], "relaxed_in": "r²SCAN+rVV10", "starting_structure": "a guess, made by putting other elements into another crystal's structure, and relaxing or resizing it with learned potentials"}, "ground_state": {"method": "r²SCAN+rVV10", "program": "dft", "energy_above_hull_meV_per_atom": 56, "magnetic_order": "none"}, "notes_on_the_results": {"notes": ["The mean ε₁ first rises through zero at 0.58 eV, but with an ε₂ of 21 that is too damped to count as a plasmon. The lowest zero that is sharp, or has little loss, is the plasmon at 14.92 eV.", "Up to 8 eV, the mean ε₂ of the transitions between bands has a local peak of 35 at 2.0 eV. It is already over 1 at 0.3 eV, the lowest energy that is looked at, so no onset is given. A clear window, in which it stays under 1 just above the plasmon, is looked for only where the plasmon lies under 5 eV.", "The absorption of a small sphere of it in water has no strong, clear peak between 0.5 and 5 eV, but rises to 68 μm² per μm³ by 5 eV. The sphere's plasmon needs ε₁ near −3.5 and a small ε₂.", "The remaining notes are on the crystal's structure and ground state.", "Spin–orbit coupling takes the ground state's density of states at the Fermi level from 0.76 to 0.49 per eV per atom. So large a change may come from a sharp peak, and is then unreliable."]}, "run_times": {"this_property": ["r²SCAN+rVV10 single point with independent-particle optics (17 atoms, 6×6×6 k-mesh, 278 bands, k·p interpolation between the k-points): 47 s on 16 vCPUs (Intel Xeon)."]}}